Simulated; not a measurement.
{"formula": "Ba3Mg7Pt4", "space_group": "C2/m", "property": "relaxed structure and formation energy", "method": {"name": "r²SCAN", "program": "our DFT code", "known_error": "On alloys and other crystals with few anions or none in our tests, it missed measured formation enthalpies by 0.05 eV per atom and volumes by 1.5% on average. Its competing phases and elements may have used any of our builds. Put on one zero, their energies agreed within 0.13 meV per atom in nine of ten, but about one magnetic run in fifty ended in another state."}, "notes": ["A learned potential took the relaxation's first steps, and DFT finished it. No distortion of lower symmetry was looked for, except any that an order of spins or orbitals brings, so the crystal may be unstable against one.", "The values with spin–orbit coupling rest on a further run, with no atom moved. All the others leave it out. In our tests on six compounds, our DFT code and VASP differed by 0.01 eV per atom on average in the coupling's effect on the formation energy.", "The hull is built from a list of measured and predicted phases of these elements, in the same method. Most of those were relaxed by a learned potential and then loosely by DFT, which in a few left the potential's cell as it was.", "In our tests the cohesive energies of 22 transition metals missed by 0.4 eV per atom on average, and a compound carries its elements' errors in proportion.", "The states at the Fermi level are averaged over about 0.1 eV.", "A label such as Ba1 counts that element's sites, in the structure's order.", "The formation energy is relative to bcc Ba, hcp Mg and fcc Pt.", "Our list of phases has no other structure of this formula, so none was compared."], "structure": {"cell": {"a": 17.226, "b": 4.463, "c": 10.949, "beta": 125.82}, "sites": [["Ba", "2a", 0, 0, 0], ["Ba", "4i", 0.3026, 0, 0.2906], ["Mg", "2c", 0, 0, 0.5], ["Mg", "4i", 0.1695, 0, 0.4267], ["Mg", "4i", 0.3159, 0, 0.9916], ["Mg", "4i", 0.4901, 0, 0.7119], ["Pt", "4i", 0.1076, 0, 0.8163], ["Pt", "4i", 0.3362, 0, 0.7187]], "relaxed_in": "r²SCAN", "before_relaxation": {"source": "a calculated one from the Alexandria database", "space_group": "C2/m", "cell": {"a": 17.389, "b": 4.498, "c": 10.965, "beta": 125.83}, "sites": [["Ba", "2a", 0, 0, 0], ["Ba", "4i", 0.3052, 0, 0.294], ["Mg", "2c", 0, 0, 0.5], ["Mg", "4i", 0.1696, 0, 0.4261], ["Mg", "4i", 0.3161, 0, 0.988], ["Mg", "4i", 0.4905, 0, 0.7136], ["Pt", "4i", 0.1081, 0, 0.8183], ["Pt", "4i", 0.3369, 0, 0.7205]]}}, "values": {"formation_energy_eV_per_atom": -0.611, "energy_above_hull_meV_per_atom": 65, "cohesive_energy_eV_per_atom": 3.53, "band_gap_eV": 0.0, "states_at_fermi_level_per_eV_per_atom": 0.41, "unenhanced_sommerfeld_coefficient_mJ_per_K2_per_mol_of_atoms": 0.96, "density_g_per_cm3": 6.63, "volume_Å3_per_atom": 24.38, "magnetic_order": "none", "formation_energy_with_spin_orbit_eV_per_atom": -0.585, "band_gap_with_spin_orbit_eV": 0.0, "states_at_fermi_level_with_spin_orbit_per_eV_per_atom": 0.41, "dimensions_of_bonding": 3, "is_polar": false, "nearest_neighbours_Å": {"Mg–Pt": 2.69, "Ba–Pt": 3.23}, "neighbours": {"Ba1": "6 Pt (2 at 3.44 and 4 at 3.50 Å) and 10 Mg (6 at 3.79 and 4 at 3.83 Å)", "Ba2": "4 Pt (2 at 3.23 and 2 at 3.30 Å) and 10 Mg at 3.36 to 3.78 Å", "Mg1": "2 Pt at 2.81 Å (180° apart), 6 Mg (4 at 3.29 and 2 at 3.45 Å) and 4 Ba at 3.56 Å [distorted cuboctahedron]", "Mg2 and Mg4": "3 Pt at 2.69 to 2.78 Å, 5 Mg at 3.00 to 3.45 Å and 4 Ba at 3.39 to 3.79 Å", "Mg3": "4 Pt (2 at 2.81, 1 at 2.91 and 1 at 3.21 Å), 3 Mg (1 at 3.00 and 2 at 3.26 Å) and 5 Ba (2 at 3.36, 1 at 3.41 and 2 at 3.83 Å)", "Pt1": "6 Mg (2 at 2.77, 3 at 2.81 and 1 at 2.91 Å) and 3 Ba (2 at 3.30 and 1 at 3.44 Å)", "Pt2": "5 Mg (4 at 2.69 to 2.78 and 1 at 3.21 Å) and 4 Ba (2 at 3.23 and 2 at 3.50 Å)"}, "lowest_mixture_of_other_formulas": [{"formula": "BaMgPt", "space_group": "P4/nmm", "share_of_atoms": 0.429, "formation_energy_eV_per_atom": -0.753, "structure_is_from": "OQMD"}, {"formula": "Mg3Pt", "space_group": "P6_3cm", "share_of_atoms": 0.286, "formation_energy_eV_per_atom": -0.62, "structure_is_from": "the Materials Project"}, {"formula": "BaMg2Pt", "space_group": "Cmcm", "share_of_atoms": 0.286, "formation_energy_eV_per_atom": -0.619, "structure_is_from": "OQMD"}], "energy_above_that_mixture_meV_per_atom": 65}, "notes_on_the_results": {"notes": ["No moments survive from a start with parallel spins."]}, "run_times": {"relaxation_and_ground_state": ["The learned potential PET-MAD, first guess at the structure, which DFT may not use (14 atoms): 15 s on 4 vCPUs (AMD EPYC).", "Our DFT code, r²SCAN single point, 2 runs (14 atoms): 15 s (96 k-points, light settings) and 23 s (36 k-points, spin-polarised) on 4 vCPUs (AMD EPYC).", "Our DFT code, r²SCAN single point, 2 runs (14 atoms): 15 s (288 k-points) and 16 s (96 k-points, spin-polarised, light settings) on 16 vCPUs.", "Our DFT code, r²SCAN relaxation, 2 runs (14 atoms, 4 steps): 13 s (120 k-points) and 16 s (288 k-points) on 16 vCPUs (AMD EPYC).", "Our DFT code, r²SCAN single point with band energies (14 atoms, 135 k-points, bands at 182 k-points): 16 s on 16 vCPUs (AMD EPYC).", "Our DFT code, r²SCAN single point with density of states (14 atoms, 81 k-points, 648-point k-mesh for the density of states): 14 s on 16 vCPUs (AMD EPYC).", "Our DFT code, r²SCAN+SOC single point with density of states (14 atoms, 81 k-points, 648-point k-mesh for the density of states): 53 s on 16 vCPUs (AMD EPYC).", "Together these used 42 vCPU-minutes."]}}